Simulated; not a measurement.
{"step": "Al(N(CH3)2)Cl2* → AlCl2* + N(CH3)2*", "face": "RhAl(110)", "about": "Part of a network of reactions for the thermal atomic layer deposition of RhAl on itself. The slab was cut from the crystal at rev-vdW-DF2's lattice (a = 2.990 Å), and is 6.4 Å thick, with its lowest 50% of atoms held and Al and Rh outermost. In rev-vdW-DF2 it had the lowest surface energy of 8 endings of 5 low-index faces that aren't polar, each in its smallest cell, at chemical potentials midway between those of the film's equilibria with its two neighbouring solids. In rev-vdW-DF2's tests of this slab with Cl, CO and an adatom, a finer k-mesh than the energies' moved an energy of adsorption by up to 0.04 eV (2.3%), a wider cell (where the site was the same) by 0.009 eV (0.5%), and more held layers by 0.06 eV (3.7%), where the percentages are of those energies' mean size.", "method": "Plane-wave PAW DFT in our DFT code. rev-vdW-DF2 made the structures and vibrations, from starts that learned potentials proposed, and r²SCAN+rVV10, optB88-vdW and RPBE are single points on those structures. optB88-vdW is close kin to rev-vdW-DF2, so their agreement shows little, and RPBE has no dispersion, so it binds large fragments too weakly. A star marks what is adsorbed. Each fragment is alone in its cell on a clean face, where a film that grows is crowded and rough. Energies are electronic, with no zero-point energy unless they say so. The slab is Al32Rh32, with its lowest 32 atoms held, in a cell of 1.01 nm² by 22.5 Å, with a dipole correction. Its k-mesh is 2×2 shifted for structures and 3×3 for energies, which are extrapolated from a Gaussian smearing of 0.2 eV. Each energy had a search for lower electronic states. rev-vdW-DF2's also tested for a magnet, and the other methods have spin only where it found one. Wavenumbers are with the slab held still, so by the reduced mass the stretch of a bond to one of its atoms is too low, by up to about half where that atom is much the lighter. Reactants and products are each at their lowest found, and apart, from runs that aren't among those timed here. Free molecules and solids were relaxed in rev-vdW-DF2 too, in cells and meshes of their own, and each method has one cutoff for them and the slab. Atoms count as bonded within 1.22 times the sum of their covalent radii plus 0.1 Å, and hollows of different stacking aren't told apart.", "search": "The learned potential PET-MAD began 18 scans and 40 guesses with the bonds half made, and refined the lowest, which it also tried at 24 other places. Another learned potential climbed from 32 copies of the lowest tops. DFT tried 2 of the lowest paths, and a lower one may exist. Moves between sites and conformers are taken to be faster than the step. One calculator jumped between all these structures, which is the likely cause of any warning on its trajectory's energy.", "known_errors": ["Against 15 barriers of small molecules on Ru, Rh, Ir and NiAl, derived from measurements (three are those of functionals that match molecular beams, one of them RPBE), the mean absolute error was 0.41 eV (46% of the mean size) in rev-vdW-DF2, 0.50 (55%) in r²SCAN+rVV10, 0.35 (39%) in optB88-vdW and 0.16 (18%) in RPBE. On average rev-vdW-DF2 put the 7 from the gas 0.56 eV (77%) too low, the 5 splittings on the surface 0.29 eV (31%) too low and the 3 recombinations 0.28 eV (22%) too high. In rev-vdW-DF2, 29 differences between them of over 0.2 eV (0.87 on average) were 58% off, and 86% had the right sign. So rev-vdW-DF2 missed our pass mark (0.2 eV and 25%, with differences under 50% off and 85% right in sign). RPBE met it. Trends between faces are barely tested. No measured case had a halogen, a precursor or a large ligand, or was on Mo or a silicide.", "In all 26 whole reactions that were checked against tabulated enthalpies (of metal halides, carbonyls and RuO₄), all four methods put the way from the gaseous precursor to the film too far uphill, by a mean 1.6 to 1.9 eV a molecule (47% to 57% of the mean size). Their spread doesn't show this error, and how it's shared among the steps is unknown.", "A random 162 steps were searched again on PET-MAD alone, about three times as hard and from another seed. In rev-vdW-DF2 its top was over 0.1 eV lower (about 14% of a typical barrier) in 24, and that much higher in 11. Only 10 of the lower ones were converged saddles that lead to the products, and those were at most 0.5 eV lower.", "As a test of the program alone, VASP made r²SCAN+rVV10 single points on the same structures for 1099 steps of smaller fragments without spin. Its barriers differed from our DFT code's by a mean 0.004 eV (0.6% of their mean size), and by at most 0.03."], "outcome": "The top is a saddle that was converged on DFT's forces, with a negative curvature along its mode. DFT relaxations from its two sides gave the structures before and after it. Those could stop at 0.05 eV/Å, so either may be a shelf and no true minimum.", "top_above_the_reactants_eV": {"rev-vdW-DF2": 0.71, "r²SCAN+rVV10": 0.67, "optB88-vdW": 0.77, "RPBE": 0.8, "range": "0.13 eV, 18% of their mean size (0.10 eV without RPBE)"}, "top_above_the_free_molecule_eV": {"rev-vdW-DF2": -1.66, "r²SCAN+rVV10": -1.94, "optB88-vdW": -1.66, "RPBE": -0.2, "range": "1.74 eV, 127% of their mean size (0.28 eV without RPBE)", "signs": "agree"}, "reaction_energy_eV": {"rev-vdW-DF2": 0.43, "r²SCAN+rVV10": 0.44, "optB88-vdW": 0.5, "RPBE": 0.38, "range": "0.12 eV, 27% of their mean size (0.07 eV without RPBE)", "signs": "agree"}, "rates": {"about": "By transition-state theory, at kT/h over the highest in free energy of the top and the two sides, with no tunnelling, diffusion or count of equivalent paths. Where two fragments meet, a constant is per site, and is to be multiplied by both coverages. The adsorbate's atoms vibrate harmonically on a rigid slab, with imaginary modes and those under 50 cm⁻¹ raised to that, which understates the entropy of what is loosely bound.", "°C": [200, 300, 400], "forward": {"rev-vdW-DF2_zero_point_change_to_the_top_eV": -0.05, "rev-vdW-DF2_prefactor_over_the_top_at_300_°C_per_s": "5.8e+12", "log10_rate_constant_per_s": {"rev-vdW-DF2": [5.6, 6.9, 7.8], "r²SCAN+rVV10": [6.1, 7.3, 8.1], "optB88-vdW": [5.1, 6.4, 7.4], "RPBE": [4.7, 6.1, 7.1], "range": [1.4, 1.2, 1.0], "range_without_RPBE": [1.0, 0.9, 0.7]}}, "backward": {"rev-vdW-DF2_zero_point_change_to_the_top_eV": 0.0, "rev-vdW-DF2_prefactor_over_the_top_at_300_°C_per_s": "1.7e+12", "log10_rate_constant_per_s": {"rev-vdW-DF2": [9.2, 9.7, 10.1], "r²SCAN+rVV10": [9.8, 10.2, 10.5], "optB88-vdW": [9.3, 9.8, 10.2], "RPBE": [7.7, 8.5, 9.1], "range": [2.1, 1.7, 1.4], "range_without_RPBE": [0.6, 0.5, 0.4]}}, "from_the_gas": {"about": "Of an ideal gas that is trapped at every collision, and then either leaves or takes this step, on 15 sites a nm².", "collisions_per_site_and_s_at_10_Pa": [6800.0, 6200.0, 5700.0], "log10_chance_per_collision": {"rev-vdW-DF2": [0.0, 0.0, 0.0], "r²SCAN+rVV10": [0.0, 0.0, 0.0], "optB88-vdW": [0.0, 0.0, 0.0], "RPBE": [-3.7, -3.9, -4.1], "range": [3.7, 3.9, 4.1], "range_without_RPBE": [0.0, 0.0, 0.0]}}}, "in_rev-vdW-DF2": {"apart": {"Al(N(CH3)2)Cl2*": "Al to 1 Al and 2 Rh; N to 1 Al; Cl to 1 Rh", "AlCl2*": "Al to 2 Al and 2 Rh; Cl to 1 Al", "N(CH3)2*": "N to 1 Al and 1 Rh"}, "along_the_path": {"before": {"eV_against_the_top_on_the_structures_mesh": -0.75, "parting_Al1–N6_Å": 1.96, "bonded": "Al to 1 Al and 2 Rh; N to 1 Al; Cl to 1 Rh"}, "top": {"eV_against_the_top_on_the_structures_mesh": 0.0, "parting_Al1–N6_Å": 2.76, "bonded": "Al to 1 Al and 2 Rh; N to 1 Al; Cl to 1 Rh"}, "after": {"eV_against_the_top_on_the_structures_mesh": -0.15, "parting_Al1–N6_Å": 3.49, "bonded": "Al to 2 Al and 2 Rh; N to 1 Al and 1 Rh; Cl to 1 Rh"}}, "at_the_top": {"bonds_to_the_slab_Å": {"Al1–Rh(s)": [2.39, 3.08], "Al1–Al(s)": [2.79], "N6–Al(s)": [1.95], "Cl12–Rh(s)": [2.68]}, "own_bonds_Å": {"C2–N6": 1.48, "N6–C7": 1.47, "Al1–Cl11": 2.13, "Al1–Cl12": 2.24}, "bader_charge_e": -0.16, "bader_charges_e": {"Al1": 2.03, "C2": 0.29, "N6": -1.3, "C7": 0.31, "Cl11": -0.81, "Cl12": -0.74}, "work_function_eV": {"clean": 5.05, "with_it": 5.04}, "d_band_centre_of_the_bonded_atoms_when_clean_eV": -1.61, "largest_move_of_a_slab_atom_Å": 0.13, "wavenumbers_cm-1": "166i 46 61 72 89 108 140 165 190 212 248 253 272 296 344 380 479 514 891 1003 1061 1097 1110 1187 1364 1382 1402 1411 1430 1449 2735 2891 2922 2951 2964 2983", "structure_Å": "Al1 0.00 0.00 2.09; C2 2.81 -1.94 2.58; H3 2.24 -1.96 3.53; H4 3.87 -2.17 2.80; H5 2.40 -2.76 1.94; N6 2.68 -0.64 1.90; C7 3.24 0.39 2.80; H8 4.31 0.20 3.00; H9 3.14 1.40 2.37; H10 2.70 0.39 3.77; Cl11 -0.27 -0.93 3.99; Cl12 0.49 2.14 2.51; Al(s) 1.90 -0.54 0.12; Rh(s) -0.71 -0.53 -0.12; Rh(s) 0.99 1.91 -0.11"}}, "notes": ["No barrier was sought between the gas and its adsorbed state."], "run_times": ["a search for a fragment's poses with the learned potential PET-MAD (76 atoms): 477 s on 16 vCPUs (Intel Xeon).", "a search for a step's saddles with the learned potential PET-MAD (76 atoms): 336 s on 16 vCPUs (Intel Xeon).", "rev-vdW-DF2 search for a saddle and its ends in our DFT code, with the learned potential PET-MAD choosing the steps (76 atoms): 288 s on 16 vCPUs (AMD EPYC).", "rev-vdW-DF2 relaxation of a slab in our DFT code (64 atoms): 21 s on 16 vCPUs (AMD EPYC).", "rev-vdW-DF2 single point on a slab in our DFT code, with a search for lower electronic states, 3 runs (64 to 76 atoms): 12 to 196 s each on 16 vCPUs (AMD EPYC).", "r²SCAN+rVV10 single point on a slab in our DFT code, with a search for lower electronic states, 2 runs (64 to 76 atoms): 55 to 107 s each on 16 vCPUs (AMD EPYC).", "optB88-vdW single point on a slab in our DFT code, with a search for lower electronic states, 2 runs (64 to 76 atoms): 19 to 36 s each on 16 vCPUs (AMD EPYC).", "RPBE single point on a slab in our DFT code, with a search for lower electronic states, 2 runs (64 to 76 atoms): 16 to 22 s each on 16 vCPUs (AMD EPYC).", "searches for saddles and their ends with a learned potential, and not DFT (76 atoms): 15 s on one shared H100.", "rev-vdW-DF2 force constants of an adsorbate by finite differences in our DFT code, 2 runs (76 atoms): 291 to 380 s each on 16 vCPUs (AMD EPYC)."]}